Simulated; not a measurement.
{"formula": "CaSnSiO5", "space_group": "C2/c", "property": "the electronic and static permittivities, Born charges and optical vibrations at Γ", "method": {"name": "the dielectric response, starting from the crystal as relaxed in HSE06+D3", "program": "our DFT code", "run_in": "HSE06+D3", "by_quantity": ["birefringence: HSE06+D3, of the electrons alone, at long wavelengths; in size", "refractive index: HSE06+D3, of the electrons alone, at long wavelengths"], "in_general": "Perturbation theory gives the electronic permittivity and, except in most magnets, the Born charges. Where it can't take the ground state's functional, another stands in. Harmonic vibrations give the ions' part. Against measurements, r²SCAN's electronic permittivity was typically 5% off (HSE06's 2%), at worst 31% high or 66% low, and the top frequency 3%. Across 120 crystals, r²SCAN's static permittivity was typically 4% off below 20, and 21% above. Our DFT code gives the electrons' response and force constants. A repeat uses VASP. Our own scripts take slopes where runs give only forces or Berry phases, impose symmetry and sum rules, find the modes, and apply Gonze and Lee's formulas.", "caveats": ["Our DFT code calculated the response to a field and the vibrations at Γ by perturbation theory in HSE06+D3, for the relaxed crystal. The force constants come from a coarser k-mesh than usual, and are corrected by the change that r²SCAN shows between the two. The field's k-mesh was a little too coarse. So the response is corrected by two thirds of the change that r²SCAN shows from that mesh to a converged one, since HSE06's electronic permittivity changed by about that share in our tests.", "Those differ slightly, which adds to the error of any difference between the runs, and can by itself fail a check."]}, "structure": {"cell": {"a": 6.631, "b": 8.845, "c": 7.112, "beta": 113.33}, "sites": [["Ca", "4e", 0, 0.3378, 0.25], ["Sn", "4a", 0, 0, 0], ["Si", "4e", 0, 0.6814, 0.25], ["O", "4e", 0, 0.0881, 0.25], ["O", "8f", 0.1108, 0.2125, 0.6286], ["O", "8f", 0.1744, 0.4332, 0.9143]], "relaxed_in": "HSE06+D3", "starting_structure": "a measured one from the Crystallography Open Database"}, "values": {"electronic_permittivity": 3.1, "static_permittivity": 18.4, "refractive_index": 1.761, "birefringence": 0.045, "lowest_optical_vibration_at_Γ_in_cm⁻¹": 24, "highest_vibration_at_Γ_without_the_longitudinal_shift_in_cm⁻¹": 985, "highest_vibration_at_Γ_with_the_longitudinal_shift_in_cm⁻¹": 1029}, "notes_on_the_results": {"notes": ["Our DFT code calculated the response to a field and the vibrations at Γ by perturbation theory in HSE06+D3, for the relaxed crystal. The force constants come from a coarser k-mesh than usual, and are corrected by the change that r²SCAN shows between the two. The field's k-mesh was a little too coarse. So the response is corrected by two thirds of the change that r²SCAN shows from that mesh to a converged one, since HSE06's electronic permittivity changed by about that share in our tests. Uncorrected, its mean is 3.09.", "Electronic permittivity ε∞, with the ions held: 3.19 along b, and from 3.03 to 3.09 in the plane of a and c, with a mean of 3.10. Well below the gap and above the vibrations, the mean gives a refractive index of 1.761, and the birefringence is 0.045.", "Born charges in e, as means over directions: Ca +2.46 (principal values +2.15, +2.46 and +2.77), Sn +4.14, Si +3.23 (principal values +2.98, +3.17 and +3.55), O1 −1.96 (principal values −2.56, −1.98 and −1.33), O2 −1.96 (principal values −2.68, −1.69 and −1.51), O3 −1.98 (principal values −2.85, −1.67 and −1.43).", "Static permittivity, with the ions free and the cell held: 8.33 along b, and from 9.90 to 37.0 in the plane of a and c, with a mean of 18.4. Of the 15.3 that the ions add to the mean, 9.71 comes from the vibration at 48 cm⁻¹ (kinetic energy 80% Ca and 14% Sn). The polar vibrations' mean frequency, weighted by what each adds and taken over inverse squares, is 60 cm⁻¹.", "Optical vibrations at Γ, without the longitudinal shift, run from 24 to 985 cm⁻¹, and number 45. The lowest one's kinetic energy is 81% Ca and 18% O, and the highest one's 69% O and 31% Si. With the field that a long polar wave brings, the highest frequency in any direction is 1029 cm⁻¹, and that vibration's kinetic energy is 57% O and 42% Si."]}, "run_times": {"this_calculation": ["Our DFT code, HSE06+D3 DFPT Γ-point phonons with their ground state (16 atoms, 3×3×3 k-mesh): 5.5 min on 16 vCPUs (Intel Xeon).", "Our DFT code, r²SCAN DFPT Γ-point phonons with their ground state, 2 runs (16 atoms): 20 s (48 k-points) and 49 s (3×3×3 k-mesh) on 16 vCPUs.", "Our DFT code, HSE06 single point (16 atoms, 16 k-points): 10 s on 16 vCPUs (AMD EPYC).", "Our DFT code, HSE06 DFPT permittivity and Born charges with their ground state (16 atoms, 16 k-points): 5.7 min on 16 vCPUs (Intel Xeon).", "Our DFT code, r²SCAN DFPT permittivity and Born charges with their ground state (16 atoms, 16 k-points): 42 s on 16 vCPUs (Intel Xeon).", "Our DFT code, r²SCAN DFPT permittivity and Born charges with their ground state (16 atoms, 48 k-points, further k-points of its own for the field's response): 20 s on 16 vCPUs (Intel Xeon).", "Together these used 3.6 vCPU-hours."]}}